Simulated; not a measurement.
{"material": "amorphous Zr₀.₉Ta₀.₁O₂.₀₅ on GaN", "family": "amorphous insulators on GaN and silicon carbide", "design": {"channel": "GaN", "host": "Zr", "guest": "Ta", "share": 0.1, "nitrogen": 0}, "what": "one periodic stack of amorphous Zr₀.₉Ta₀.₁O₂.₀₅ and GaN(0001), with two interfaces", "formula": "Ga120Ta4Zr31H18N120O81", "method": "Quenched from the melt with the learned potential PET-MAD, and partly relaxed in r²SCAN with the channel's inner planes held. The barriers use this stack's line-up, HSE06 edges for the channel, and dielectric-dependent PBE0 edges for the vibrating glass. The channel is two mirrored halves, whose backs are capped with hydrogen and face each other across a gap.", "check_against_measurements": {"summary": "Barriers for holes were compared with 18 photoemission values from three groups, mostly of simple oxides on GaN. A change of insulator within one group's values was 0.63 eV off, against 1.03 eV for predicting no change, but among the metal oxides alone it was hardly better than predicting no change. Barriers for electrons failed the same check (1.6 eV off, no better than no change), and oxynitrides, the interface's own dipole and the other properties are unchecked.", "properties": {"barrier for holes": {"bar": "missed, with an error in a change of 0.63 eV, where 0.5 was allowed and predicting no change gives 1.03", "least_change_taken_as_resolved": "0.65 eV"}}, "failed": {"barrier for electrons": "an error in a change of 1.63 eV, against a bar of 0.50 and 1.60 for predicting no change"}}, "known_limit": "Against 12 measured cases on GaN and SiC, ten of this method's conduction edges were within about 0.8 eV, as often high as low. MgO's was about 3 eV too low, and that of an oxide of Al and Ti 1.5 eV too high. So a change in the barrier for electrons between insulators was no better than predicting none.", "caveats": ["By our own rule, a cell is partly crystallised if its cations' strongest Bragg peak is over half a perfect crystal's. Glassy ones have 0.15 to 0.4 of it, and some lie between.", "The hybrid's gaps of these glasses can miss those of real films by about 2 eV either way. Silica's is 9.9 eV against a measured 8.9 (Afanas'ev and Stesmans, 2000), and MgO's barriers on GaN are 2.3 eV for holes and 0.1 for electrons, against a measured 1.2 and 2.8 (Supardan and colleagues, 2019)."], "against_photoemission": "This very pair wasn't compared. In the check's ZrO₂ on GaN, the insulator's conduction edge over the channel's valence edge is 0.32 eV below one group's measured value, and the barrier for holes is 0.75 eV above one group's measured value. This design may miss by another amount.", "quench_ps": 13.8, "partly_crystallised": false, "strongest_bragg_peak_of_the_cations": 0.265, "barriers_ev": {"electrons": 1.172, "holes": 1.118}, "r2scan_gap_at_one_k_point_ev": 2.265, "largest_force_left_ev_angstrom": 0.176, "structure_from_learned_potential": {"lattice_angstrom": [[9.567, 5.524, 0.0], [-9.567, 5.524, 0.0], [0.0, 0.0, 45.002]], "sites_fractional": [["Ga", 0.002, 0.501, 0.6255], ["Ga", 0.1669, 0.8335, 0.622], ["Ga", 0.0025, 0.0103, 0.6248], ["Ga", 0.1781, 0.3371, 0.624], ["Ga", 0.3332, 0.6707, 0.625], ["Ga", 0.3413, 0.1738, 0.6203], ["Ga", 0.5083, 0.5021, 0.6215], ["Ga", 0.6619, 0.8287, 0.6249], ["Ga", 0.501, 0.003, 0.6232], ["Ga", 0.6759, 0.3371, 0.6218], ["Ga", 0.8381, 0.6784, 0.6293], ["Ga", 0.8327, 0.1648, 0.6246], ["N", 0.1662, 0.6654, 0.6095], ["N", 0.3342, 0.0011, 0.6086], ["N", 0.1722, 0.1699, 0.6084], ["N", 0.3409, 0.5078, 0.6095], ["N", 0.4984, 0.8344, 0.6096], ["N", 0.5089, 0.3379, 0.6075], ["N", 0.674, 0.6712, 0.6099], ["N", 0.8291, 0.9973, 0.6101], ["N", 0.6687, 0.1674, 0.6085], ["N", 0.841, 0.5119, 0.611], ["N", 0.0017, 0.8405, 0.6112], ["N", 0.0042, 0.3334, 0.6116], ["Ga", 0.1667, 0.6658, 0.566], ["Ga", 0.3337, 0.9998, 0.5654], ["Ga", 0.1667, 0.1667, 0.5655], ["Ga", 0.3343, 0.5014, 0.566], ["Ga", 0.4998, 0.833, 0.5662], ["Ga", 0.5014, 0.3342, 0.5647], ["Ga", 0.669, 0.6681, 0.5664], ["Ga", 0.8323, 0.9994, 0.5665], ["Ga", 0.6669, 0.1664, 0.5656], ["Ga", 0.8353, 0.5034, 0.5669], ["Ga", 0.999, 0.8339, 0.5669], ["Ga", 0.0004, 0.3332, 0.5669], ["N", 0.0, 0.5, 0.5515], ["N", 0.1667, 0.8333, 0.5515], ["N", 0.0, 0.0, 0.5515], ["N", 0.1667, 0.3333, 0.5515], ["N", 0.3333, 0.6667, 0.5515], ["N", 0.3333, 0.1667, 0.5515], ["N", 0.5, 0.5, 0.5515], ["N", 0.6667, 0.8333, 0.5515], ["N", 0.5, 0.0, 0.5515], ["N", 0.6667, 0.3333, 0.5515], ["N", 0.8333, 0.6667, 0.5515], ["N", 0.8333, 0.1667, 0.5515], ["Ga", 0.0, 0.5, 0.5081], ["Ga", 0.1667, 0.8333, 0.5081], ["Ga", 0.0, 0.0, 0.5081], ["Ga", 0.1667, 0.3333, 0.5081], ["Ga", 0.3333, 0.6667, 0.5081], ["Ga", 0.3333, 0.1667, 0.5081], ["Ga", 0.5, 0.5, 0.5081], ["Ga", 0.6667, 0.8333, 0.5081], ["Ga", 0.5, 0.0, 0.5081], ["Ga", 0.6667, 0.3333, 0.5081], ["Ga", 0.8333, 0.6667, 0.5081], ["Ga", 0.8333, 0.1667, 0.5081], ["N", 0.1667, 0.6667, 0.4938], ["N", 0.3333, 1.0, 0.4938], ["N", 0.1667, 0.1667, 0.4938], ["N", 0.3333, 0.5, 0.4938], ["N", 0.5, 0.8333, 0.4938], ["N", 0.5, 0.3333, 0.4938], ["N", 0.6667, 0.6667, 0.4938], ["N", 0.8333, 1.0, 0.4938], ["N", 0.6667, 0.1667, 0.4938], ["N", 0.8333, 0.5, 0.4938], ["N", 0.0, 0.8333, 0.4938], ["N", 1.0, 0.3333, 0.4938], ["Ga", 0.1667, 0.6667, 0.4503], ["Ga", 0.3333, 1.0, 0.4503], ["Ga", 0.1667, 0.1667, 0.4503], ["Ga", 0.3333, 0.5, 0.4503], ["Ga", 0.5, 0.8333, 0.4503], ["Ga", 0.5, 0.3333, 0.4503], ["Ga", 0.6667, 0.6667, 0.4503], ["Ga", 0.8333, 1.0, 0.4503], ["Ga", 0.6667, 0.1667, 0.4503], ["Ga", 0.8333, 0.5, 0.4503], ["Ga", 0.0, 0.8333, 0.4503], ["Ga", 1.0, 0.3333, 0.4503], ["N", 0.0, 0.5, 0.4361], ["N", 0.1667, 0.8333, 0.4361], ["N", 0.0, 0.0, 0.4361], ["N", 0.1667, 0.3333, 0.4361], ["N", 0.3333, 0.6667, 0.4361], ["N", 0.3333, 0.1667, 0.4361], ["N", 0.5, 0.5, 0.4361], ["N", 0.6667, 0.8333, 0.4361], ["N", 0.5, 0.0, 0.4361], ["N", 0.6667, 0.3333, 0.4361], ["N", 0.8333, 0.6667, 0.4361], ["N", 0.8333, 0.1667, 0.4361], ["Ga", 0.0, 0.5, 0.3926], ["Ga", 0.1667, 0.8333, 0.3926], ["Ga", 0.0, 0.0, 0.3926], ["Ga", 0.1667, 0.3333, 0.3926], ["Ga", 0.3333, 0.6667, 0.3926], ["Ga", 0.3333, 0.1667, 0.3926], ["Ga", 0.5, 0.5, 0.3926], ["Ga", 0.6667, 0.8333, 0.3926], ["Ga", 0.5, 0.0, 0.3926], ["Ga", 0.6667, 0.3333, 0.3926], ["Ga", 0.8333, 0.6667, 0.3926], ["Ga", 0.8333, 0.1667, 0.3926], ["N", 0.1667, 0.6667, 0.3784], ["N", 0.3333, 1.0, 0.3784], ["N", 0.1667, 0.1667, 0.3784], ["N", 0.3333, 0.5, 0.3784], ["N", 0.5, 0.8333, 0.3784], ["N", 0.5, 0.3333, 0.3784], ["N", 0.6667, 0.6667, 0.3784], ["N", 0.8333, 1.0, 0.3784], ["N", 0.6667, 0.1667, 0.3784], ["N", 0.8333, 0.5, 0.3784], ["N", 0.0, 0.8333, 0.3784], ["N", 1.0, 0.3333, 0.3784], ["H", 0.3333, 1.0, 0.3557], ["H", 0.1667, 0.1667, 0.3557], ["H", 0.3333, 0.5, 0.3557], ["H", 0.5, 0.8333, 0.3557], ["H", 0.6667, 0.6667, 0.3557], ["H", 0.6667, 0.1667, 0.3557], ["H", 0.8333, 0.5, 0.3557], ["H", 0.0, 0.8333, 0.3557], ["H", 1.0, 0.3333, 0.3557], ["Ga", 0.0047, 0.5013, 0.0005], ["Ga", 0.1665, 0.8304, 0.0004], ["Ga", 0.001, 0.9961, 0.9986], ["Ga", 0.1638, 0.3309, 0.9991], ["Ga", 0.3414, 0.6699, 0.0008], ["Ga", 0.3317, 0.1679, 0.0001], ["Ga", 0.5011, 0.4967, 0.9981], ["Ga", 0.6689, 0.8292, 0.0003], ["Ga", 0.5032, 0.001, 0.0021], ["Ga", 0.662, 0.3269, 0.9994], ["Ga", 0.8333, 0.6666, 0.9997], ["Ga", 0.8317, 0.1686, 0.0011], ["N", 0.1717, 0.6673, 0.0147], ["N", 0.3322, 0.0001, 0.0133], ["N", 0.1638, 0.1645, 0.0139], ["N", 0.3339, 0.4973, 0.0125], ["N", 0.5053, 0.8337, 0.0155], ["N", 0.4985, 0.332, 0.0144], ["N", 0.6656, 0.662, 0.0144], ["N", 0.8355, 0.9998, 0.0128], ["N", 0.6669, 0.1679, 0.0159], ["N", 0.8329, 0.4973, 0.0122], ["N", 0.0004, 0.8313, 0.0144], ["N", 0.0019, 0.3345, 0.015], ["Ga", 0.1675, 0.6668, 0.0578], ["Ga", 0.3331, 0.0003, 0.0574], ["Ga", 0.1661, 0.1664, 0.0573], ["Ga", 0.3336, 0.4993, 0.0569], ["Ga", 0.5009, 0.8332, 0.0582], ["Ga", 0.5, 0.3336, 0.0575], ["Ga", 0.6662, 0.6656, 0.0575], ["Ga", 0.8339, 0.9999, 0.0571], ["Ga", 0.667, 0.1675, 0.0584], ["Ga", 0.833, 0.4994, 0.0569], ["Ga", 1.0, 0.8333, 0.0576], ["Ga", 0.0008, 0.3337, 0.0578], ["N", 0.0, 0.5, 0.0719], ["N", 0.1667, 0.8333, 0.0719], ["N", 0.0, 0.0, 0.0719], ["N", 0.1667, 0.3333, 0.0719], ["N", 0.3333, 0.6667, 0.0719], ["N", 0.3333, 0.1667, 0.0719], ["N", 0.5, 0.5, 0.0719], ["N", 0.6667, 0.8333, 0.0719], ["N", 0.5, 0.0, 0.0719], ["N", 0.6667, 0.3333, 0.0719], ["N", 0.8333, 0.6667, 0.0719], ["N", 0.8333, 0.1667, 0.0719], ["Ga", 0.0, 0.5, 0.1154], ["Ga", 0.1667, 0.8333, 0.1154], ["Ga", 0.0, 0.0, 0.1154], ["Ga", 0.1667, 0.3333, 0.1154], ["Ga", 0.3333, 0.6667, 0.1154], ["Ga", 0.3333, 0.1667, 0.1154], ["Ga", 0.5, 0.5, 0.1154], ["Ga", 0.6667, 0.8333, 0.1154], ["Ga", 0.5, 0.0, 0.1154], ["Ga", 0.6667, 0.3333, 0.1154], ["Ga", 0.8333, 0.6667, 0.1154], ["Ga", 0.8333, 0.1667, 0.1154], ["N", 0.1667, 0.6667, 0.1297], ["N", 0.3333, 1.0, 0.1297], ["N", 0.1667, 0.1667, 0.1297], ["N", 0.3333, 0.5, 0.1297], ["N", 0.5, 0.8333, 0.1297], ["N", 0.5, 0.3333, 0.1297], ["N", 0.6667, 0.6667, 0.1297], ["N", 0.8333, 1.0, 0.1297], ["N", 0.6667, 0.1667, 0.1297], ["N", 0.8333, 0.5, 0.1297], ["N", 0.0, 0.8333, 0.1297], ["N", 1.0, 0.3333, 0.1297], ["Ga", 0.1667, 0.6667, 0.1731], ["Ga", 0.3333, 1.0, 0.1731], ["Ga", 0.1667, 0.1667, 0.1731], ["Ga", 0.3333, 0.5, 0.1731], ["Ga", 0.5, 0.8333, 0.1731], ["Ga", 0.5, 0.3333, 0.1731], ["Ga", 0.6667, 0.6667, 0.1731], ["Ga", 0.8333, 1.0, 0.1731], ["Ga", 0.6667, 0.1667, 0.1731], ["Ga", 0.8333, 0.5, 0.1731], ["Ga", 0.0, 0.8333, 0.1731], ["Ga", 1.0, 0.3333, 0.1731], ["N", 0.0, 0.5, 0.1874], ["N", 0.1667, 0.8333, 0.1874], ["N", 0.0, 0.0, 0.1874], ["N", 0.1667, 0.3333, 0.1874], ["N", 0.3333, 0.6667, 0.1874], ["N", 0.3333, 0.1667, 0.1874], ["N", 0.5, 0.5, 0.1874], ["N", 0.6667, 0.8333, 0.1874], ["N", 0.5, 0.0, 0.1874], ["N", 0.6667, 0.3333, 0.1874], ["N", 0.8333, 0.6667, 0.1874], ["N", 0.8333, 0.1667, 0.1874], ["Ga", 0.0, 0.5, 0.2309], ["Ga", 0.1667, 0.8333, 0.2309], ["Ga", 0.0, 0.0, 0.2309], ["Ga", 0.1667, 0.3333, 0.2309], ["Ga", 0.3333, 0.6667, 0.2309], ["Ga", 0.3333, 0.1667, 0.2309], ["Ga", 0.5, 0.5, 0.2309], ["Ga", 0.6667, 0.8333, 0.2309], ["Ga", 0.5, 0.0, 0.2309], ["Ga", 0.6667, 0.3333, 0.2309], ["Ga", 0.8333, 0.6667, 0.2309], ["Ga", 0.8333, 0.1667, 0.2309], ["N", 0.1667, 0.6667, 0.2451], ["N", 0.3333, 1.0, 0.2451], ["N", 0.1667, 0.1667, 0.2451], ["N", 0.3333, 0.5, 0.2451], ["N", 0.5, 0.8333, 0.2451], ["N", 0.5, 0.3333, 0.2451], ["N", 0.6667, 0.6667, 0.2451], ["N", 0.8333, 1.0, 0.2451], ["N", 0.6667, 0.1667, 0.2451], ["N", 0.8333, 0.5, 0.2451], ["N", 0.0, 0.8333, 0.2451], ["N", 1.0, 0.3333, 0.2451], ["H", 0.3333, 1.0, 0.2677], ["H", 0.1667, 0.1667, 0.2677], ["H", 0.3333, 0.5, 0.2677], ["H", 0.5, 0.8333, 0.2677], ["H", 0.6667, 0.6667, 0.2677], ["H", 0.6667, 0.1667, 0.2677], ["H", 0.8333, 0.5, 0.2677], ["H", 0.0, 0.8333, 0.2677], ["H", 1.0, 0.3333, 0.2677], ["O", 0.7946, 0.1562, 0.6652], ["O", 0.2318, 0.452, 0.7094], ["O", 0.1771, 0.0457, 0.6985], ["O", 0.2442, 0.3496, 0.6624], ["O", 0.1343, 0.3077, 0.9578], ["O", 0.1616, 0.4716, 0.8281], ["Zr", 0.6428, 0.9735, 0.6878], ["Zr", 0.1456, 0.1588, 0.93], ["O", 0.2437, 0.6654, 0.742], ["Zr", 0.1235, 0.2059, 0.6932], ["O", 0.9962, 0.3078, 0.7743], ["O", 0.8359, 0.6902, 0.9588], ["Zr", 0.0136, 0.8171, 0.9295], ["O", 0.022, 0.7157, 0.7179], ["O", 0.8484, 0.3216, 0.8977], ["O", 0.7547, 0.6356, 0.7406], ["O", 0.5931, 0.728, 0.8395], ["Zr", 0.558, 0.8852, 0.9362], ["O", 0.7417, 0.9717, 0.8468], ["Zr", 0.8514, 0.1448, 0.875], ["O", 0.0056, 0.078, 0.6622], ["O", 0.4878, 0.9946, 0.6649], ["O", 0.3878, 0.4167, 0.8408], ["Ta", 0.1502, 0.0845, 0.7731], ["O", 0.5834, 0.734, 0.903], ["Zr", 0.9949, 0.7073, 0.8168], ["O", 0.5282, 0.0011, 0.9626], ["O", 0.6645, 0.8061, 0.959], ["O", 0.6166, 0.8029, 0.6657], ["O", 0.1392, 0.9932, 0.905], ["Zr", 0.8351, 0.5016, 0.7547], ["O", 0.9777, 0.1688, 0.9116], ["O", 0.4659, 0.1496, 0.712], ["O", 0.9854, 0.4742, 0.7275], ["O", 0.6755, 0.9988, 0.8988], ["O", 0.6793, 0.9485, 0.7732], ["O", 0.3135, 0.2743, 0.9024], ["O", 0.4491, 0.4101, 0.7155], ["O", 0.6655, 0.3627, 0.8542], ["O", 0.5374, 0.1428, 0.8048], ["Zr", 0.5479, 0.3389, 0.6877], ["Zr", 0.4193, 0.5613, 0.6875], ["O", 0.5196, 0.895, 0.7208], ["O", 0.6086, 0.2942, 0.9596], ["O", 0.1759, 0.9048, 0.7979], ["Zr", 0.6657, 0.64, 0.9302], ["O", 0.4448, 0.1195, 0.9103], ["Ta", 0.5556, 0.8331, 0.869], ["O", 0.7228, 0.144, 0.7237], ["O", 0.1361, 0.5127, 0.9042], ["O", 0.9323, 0.0543, 0.7911], ["O", 0.1171, 0.1888, 0.7448], ["O", 0.3267, 0.1306, 0.763], ["Zr", 0.8901, 0.7946, 0.7113], ["Zr", 0.724, 0.3119, 0.8158], ["O", 0.198, 0.7849, 0.8445], ["O", 0.8375, 0.9511, 0.7193], ["Zr", 0.4795, 0.7933, 0.758], ["Zr", 0.1581, 0.5937, 0.8618], ["O", 0.3197, 0.1941, 0.9588], ["Zr", 0.7943, 0.4706, 0.8843], ["O", 0.8343, 0.2094, 0.9619], ["O", 0.0406, 0.9092, 0.7518], ["O", 0.8513, 0.7253, 0.6702], ["O", 0.2821, 0.8711, 0.7138], ["O", 0.186, 0.8299, 0.6632], ["O", 0.9779, 0.2483, 0.7117], ["Ta", 0.4813, 0.2801, 0.9311], ["O", 0.4704, 0.9466, 0.8559], ["Zr", 0.5443, 0.1747, 0.7553], ["O", 0.0341, 0.6514, 0.7762], ["Zr", 0.7482, 0.8644, 0.8076], ["O", 0.8146, 0.515, 0.802], ["O", 0.0056, 0.4992, 0.6678], ["O", 0.3925, 0.7666, 0.8034], ["O", 0.5756, 0.3734, 0.7668], ["O", 0.7027, 0.3435, 0.6625], ["O", 0.8824, 0.7974, 0.8172], ["Zr", 0.2662, 0.2306, 0.8557], ["O", 0.1484, 0.8, 0.9591], ["O", 0.402, 0.9429, 0.7671], ["O", 0.1888, 0.1961, 0.8098], ["O", 0.9559, 0.5678, 0.8543], ["O", 0.7525, 0.2929, 0.7707], ["Zr", 0.2101, 0.6749, 0.9341], ["O", 0.3673, 0.6676, 0.8603], ["Zr", 0.3997, 0.5837, 0.8187], ["Zr", 0.1526, 0.449, 0.7477], ["O", 0.5345, 0.4972, 0.6626], ["O", 0.3125, 0.0752, 0.851], ["O", 0.5075, 0.6608, 0.7264], ["O", 0.3903, 0.8261, 0.9076], ["O", 0.3909, 0.1846, 0.6605], ["Zr", 0.8455, 0.3241, 0.6947], ["O", 0.7163, 0.3848, 0.7172], ["O", 0.0419, 0.5144, 0.9594], ["O", 0.845, 0.6778, 0.9031], ["O", 0.3295, 0.4897, 0.7749], ["O", 0.5802, 0.6823, 0.7858], ["Zr", 0.3715, 0.9417, 0.8143], ["O", 0.3697, 0.7015, 0.9598], ["O", 0.3124, 0.6538, 0.6673], ["O", 0.0248, 0.9846, 0.9572], ["O", 0.5189, 0.4907, 0.9569], ["O", 0.6178, 0.4442, 0.9091], ["Ta", 0.3147, 0.0072, 0.685], ["Zr", 0.9756, 0.3312, 0.9348], ["Zr", 0.5342, 0.5219, 0.7539], ["O", 0.1347, 0.759, 0.9027], ["Zr", 0.1524, 0.6557, 0.6953], ["O", 0.8588, 0.2521, 0.835], ["Zr", 0.1776, 0.8262, 0.7538], ["Zr", 0.3071, 0.9491, 0.8848], ["O", 0.0522, 0.191, 0.8575], ["Zr", 0.0354, 0.257, 0.8144], ["Zr", 0.8641, 0.1057, 0.7476]]}, "structure_after_r2scan": {"lattice_angstrom": [[9.567, 5.524, 0.0], [-9.567, 5.524, 0.0], [0.0, 0.0, 45.002]], "sites_fractional": [["Ga", 0.0, 0.5005, 0.6249], ["Ga", 0.1665, 0.8329, 0.6213], ["Ga", 0.9994, 0.0059, 0.6235], ["Ga", 0.1751, 0.3358, 0.6253], ["Ga", 0.333, 0.6711, 0.623], ["Ga", 0.3387, 0.1711, 0.6208], ["Ga", 0.5067, 0.5012, 0.6217], ["Ga", 0.6617, 0.8294, 0.6247], ["Ga", 0.5, 0.0025, 0.6234], ["Ga", 0.6728, 0.3356, 0.6222], ["Ga", 0.8364, 0.6763, 0.6288], ["Ga", 0.8321, 0.1651, 0.6243], ["N", 0.1643, 0.6644, 0.6088], ["N", 0.334, 0.0009, 0.6084], ["N", 0.1705, 0.1698, 0.6089], ["N", 0.3381, 0.5042, 0.6098], ["N", 0.4991, 0.8356, 0.609], ["N", 0.5061, 0.3359, 0.6078], ["N", 0.672, 0.6701, 0.6099], ["N", 0.8281, 0.9977, 0.6095], ["N", 0.6676, 0.1672, 0.6086], ["N", 0.838, 0.5094, 0.6108], ["N", 0.0004, 0.8379, 0.6106], ["N", 0.0034, 0.3333, 0.6115], ["Ga", 0.1661, 0.6656, 0.5656], ["Ga", 0.3339, 0.0, 0.5654], ["Ga", 0.1668, 0.1672, 0.5658], ["Ga", 0.3337, 0.5004, 0.5662], ["Ga", 0.5002, 0.8338, 0.566], ["Ga", 0.5012, 0.3339, 0.565], ["Ga", 0.6687, 0.668, 0.5664], ["Ga", 0.8318, 0.9994, 0.5662], ["Ga", 0.6667, 0.1664, 0.5657], ["Ga", 0.8346, 0.5028, 0.5669], ["Ga", 0.9988, 0.8334, 0.5666], ["Ga", 0.0006, 0.3333, 0.5669], ["N", 0.0, 0.5, 0.5515], ["N", 0.1667, 0.8333, 0.5515], ["N", 0.0, 0.0, 0.5515], ["N", 0.1667, 0.3333, 0.5515], ["N", 0.3333, 0.6667, 0.5515], ["N", 0.3333, 0.1667, 0.5515], ["N", 0.5, 0.5, 0.5515], ["N", 0.6667, 0.8333, 0.5515], ["N", 0.5, 0.0, 0.5515], ["N", 0.6667, 0.3333, 0.5515], ["N", 0.8333, 0.6667, 0.5515], ["N", 0.8333, 0.1667, 0.5515], ["Ga", 0.0, 0.5, 0.5081], ["Ga", 0.1667, 0.8333, 0.5081], ["Ga", 0.0, 0.0, 0.5081], ["Ga", 0.1667, 0.3333, 0.5081], ["Ga", 0.3333, 0.6667, 0.5081], ["Ga", 0.3333, 0.1667, 0.5081], ["Ga", 0.5, 0.5, 0.5081], ["Ga", 0.6667, 0.8333, 0.5081], ["Ga", 0.5, 0.0, 0.5081], ["Ga", 0.6667, 0.3333, 0.5081], ["Ga", 0.8333, 0.6667, 0.5081], ["Ga", 0.8333, 0.1667, 0.5081], ["N", 0.1667, 0.6667, 0.4938], ["N", 0.3333, 1.0, 0.4938], ["N", 0.1667, 0.1667, 0.4938], ["N", 0.3333, 0.5, 0.4938], ["N", 0.5, 0.8333, 0.4938], ["N", 0.5, 0.3333, 0.4938], ["N", 0.6667, 0.6667, 0.4938], ["N", 0.8333, 1.0, 0.4938], ["N", 0.6667, 0.1667, 0.4938], ["N", 0.8333, 0.5, 0.4938], ["N", 0.0, 0.8333, 0.4938], ["N", 1.0, 0.3333, 0.4938], ["Ga", 0.1667, 0.6667, 0.4503], ["Ga", 0.3333, 1.0, 0.4503], ["Ga", 0.1667, 0.1667, 0.4503], ["Ga", 0.3333, 0.5, 0.4503], ["Ga", 0.5, 0.8333, 0.4503], ["Ga", 0.5, 0.3333, 0.4503], ["Ga", 0.6667, 0.6667, 0.4503], ["Ga", 0.8333, 1.0, 0.4503], ["Ga", 0.6667, 0.1667, 0.4503], ["Ga", 0.8333, 0.5, 0.4503], ["Ga", 0.0, 0.8333, 0.4503], ["Ga", 1.0, 0.3333, 0.4503], ["N", 0.0, 0.5, 0.4361], ["N", 0.1667, 0.8333, 0.4361], ["N", 0.0, 0.0, 0.4361], ["N", 0.1667, 0.3333, 0.4361], ["N", 0.3333, 0.6667, 0.4361], ["N", 0.3333, 0.1667, 0.4361], ["N", 0.5, 0.5, 0.4361], ["N", 0.6667, 0.8333, 0.4361], ["N", 0.5, 0.0, 0.4361], ["N", 0.6667, 0.3333, 0.4361], ["N", 0.8333, 0.6667, 0.4361], ["N", 0.8333, 0.1667, 0.4361], ["Ga", 0.0, 0.5, 0.3926], ["Ga", 0.1667, 0.8333, 0.3926], ["Ga", 0.0, 0.0, 0.3926], ["Ga", 0.1667, 0.3333, 0.3926], ["Ga", 0.3333, 0.6667, 0.3926], ["Ga", 0.3333, 0.1667, 0.3926], ["Ga", 0.5, 0.5, 0.3926], ["Ga", 0.6667, 0.8333, 0.3926], ["Ga", 0.5, 0.0, 0.3926], ["Ga", 0.6667, 0.3333, 0.3926], ["Ga", 0.8333, 0.6667, 0.3926], ["Ga", 0.8333, 0.1667, 0.3926], ["N", 0.1667, 0.6667, 0.3784], ["N", 0.3333, 1.0, 0.3784], ["N", 0.1667, 0.1667, 0.3784], ["N", 0.3333, 0.5, 0.3784], ["N", 0.5, 0.8333, 0.3784], ["N", 0.5, 0.3333, 0.3784], ["N", 0.6667, 0.6667, 0.3784], ["N", 0.8333, 1.0, 0.3784], ["N", 0.6667, 0.1667, 0.3784], ["N", 0.8333, 0.5, 0.3784], ["N", 0.0, 0.8333, 0.3784], ["N", 1.0, 0.3333, 0.3784], ["H", 0.3333, 1.0, 0.3557], ["H", 0.1667, 0.1667, 0.3557], ["H", 0.3333, 0.5, 0.3557], ["H", 0.5, 0.8333, 0.3557], ["H", 0.6667, 0.6667, 0.3557], ["H", 0.6667, 0.1667, 0.3557], ["H", 0.8333, 0.5, 0.3557], ["H", 0.0, 0.8333, 0.3557], ["H", 1.0, 0.3333, 0.3557], ["Ga", 0.0021, 0.5, 0.0004], ["Ga", 0.1639, 0.8289, 0.0002], ["Ga", 0.9985, 0.9945, 0.9987], ["Ga", 0.1612, 0.3296, 0.999], ["Ga", 0.339, 0.6688, 0.0006], ["Ga", 0.3293, 0.1667, 0.0003], ["Ga", 0.4984, 0.4954, 0.9981], ["Ga", 0.6666, 0.8281, 0.0001], ["Ga", 0.5007, 0.0001, 0.0018], ["Ga", 0.6598, 0.3259, 0.999], ["Ga", 0.8306, 0.6654, 0.9996], ["Ga", 0.8294, 0.1672, 0.0009], ["N", 0.1695, 0.6662, 0.0145], ["N", 0.3296, 0.9987, 0.0133], ["N", 0.1616, 0.1636, 0.0139], ["N", 0.3316, 0.4962, 0.0125], ["N", 0.5034, 0.833, 0.0153], ["N", 0.4967, 0.3309, 0.0143], ["N", 0.6633, 0.661, 0.0143], ["N", 0.8334, 0.9985, 0.0128], ["N", 0.6647, 0.167, 0.0157], ["N", 0.8306, 0.4963, 0.0122], ["N", 0.9983, 0.8299, 0.0143], ["N", 0.9995, 0.3333, 0.0148], ["Ga", 0.1673, 0.6667, 0.0578], ["Ga", 0.3327, 0.0, 0.0574], ["Ga", 0.1657, 0.1663, 0.0573], ["Ga", 0.3332, 0.4991, 0.0568], ["Ga", 0.5008, 0.8333, 0.0581], ["Ga", 0.4998, 0.3335, 0.0574], ["Ga", 0.6659, 0.6656, 0.0575], ["Ga", 0.8336, 0.9998, 0.057], ["Ga", 0.6667, 0.1674, 0.0582], ["Ga", 0.8326, 0.4992, 0.0568], ["Ga", 0.9997, 0.8331, 0.0576], ["Ga", 0.0004, 0.3335, 0.0578], ["N", 0.0, 0.5, 0.0719], ["N", 0.1667, 0.8333, 0.0719], ["N", 0.0, 0.0, 0.0719], ["N", 0.1667, 0.3333, 0.0719], ["N", 0.3333, 0.6667, 0.0719], ["N", 0.3333, 0.1667, 0.0719], ["N", 0.5, 0.5, 0.0719], ["N", 0.6667, 0.8333, 0.0719], ["N", 0.5, 0.0, 0.0719], ["N", 0.6667, 0.3333, 0.0719], ["N", 0.8333, 0.6667, 0.0719], ["N", 0.8333, 0.1667, 0.0719], ["Ga", 0.0, 0.5, 0.1154], ["Ga", 0.1667, 0.8333, 0.1154], ["Ga", 0.0, 0.0, 0.1154], ["Ga", 0.1667, 0.3333, 0.1154], ["Ga", 0.3333, 0.6667, 0.1154], ["Ga", 0.3333, 0.1667, 0.1154], ["Ga", 0.5, 0.5, 0.1154], ["Ga", 0.6667, 0.8333, 0.1154], ["Ga", 0.5, 0.0, 0.1154], ["Ga", 0.6667, 0.3333, 0.1154], ["Ga", 0.8333, 0.6667, 0.1154], ["Ga", 0.8333, 0.1667, 0.1154], ["N", 0.1667, 0.6667, 0.1297], ["N", 0.3333, 1.0, 0.1297], ["N", 0.1667, 0.1667, 0.1297], ["N", 0.3333, 0.5, 0.1297], ["N", 0.5, 0.8333, 0.1297], ["N", 0.5, 0.3333, 0.1297], ["N", 0.6667, 0.6667, 0.1297], ["N", 0.8333, 1.0, 0.1297], ["N", 0.6667, 0.1667, 0.1297], ["N", 0.8333, 0.5, 0.1297], ["N", 0.0, 0.8333, 0.1297], ["N", 1.0, 0.3333, 0.1297], ["Ga", 0.1667, 0.6667, 0.1731], ["Ga", 0.3333, 1.0, 0.1731], ["Ga", 0.1667, 0.1667, 0.1731], ["Ga", 0.3333, 0.5, 0.1731], ["Ga", 0.5, 0.8333, 0.1731], ["Ga", 0.5, 0.3333, 0.1731], ["Ga", 0.6667, 0.6667, 0.1731], ["Ga", 0.8333, 1.0, 0.1731], ["Ga", 0.6667, 0.1667, 0.1731], ["Ga", 0.8333, 0.5, 0.1731], ["Ga", 0.0, 0.8333, 0.1731], ["Ga", 1.0, 0.3333, 0.1731], ["N", 0.0, 0.5, 0.1874], ["N", 0.1667, 0.8333, 0.1874], ["N", 0.0, 0.0, 0.1874], ["N", 0.1667, 0.3333, 0.1874], ["N", 0.3333, 0.6667, 0.1874], ["N", 0.3333, 0.1667, 0.1874], ["N", 0.5, 0.5, 0.1874], ["N", 0.6667, 0.8333, 0.1874], ["N", 0.5, 0.0, 0.1874], ["N", 0.6667, 0.3333, 0.1874], ["N", 0.8333, 0.6667, 0.1874], ["N", 0.8333, 0.1667, 0.1874], ["Ga", 0.0, 0.5, 0.2309], ["Ga", 0.1667, 0.8333, 0.2309], ["Ga", 0.0, 0.0, 0.2309], ["Ga", 0.1667, 0.3333, 0.2309], ["Ga", 0.3333, 0.6667, 0.2309], ["Ga", 0.3333, 0.1667, 0.2309], ["Ga", 0.5, 0.5, 0.2309], ["Ga", 0.6667, 0.8333, 0.2309], ["Ga", 0.5, 0.0, 0.2309], ["Ga", 0.6667, 0.3333, 0.2309], ["Ga", 0.8333, 0.6667, 0.2309], ["Ga", 0.8333, 0.1667, 0.2309], ["N", 0.1667, 0.6667, 0.2451], ["N", 0.3333, 1.0, 0.2451], ["N", 0.1667, 0.1667, 0.2451], ["N", 0.3333, 0.5, 0.2451], ["N", 0.5, 0.8333, 0.2451], ["N", 0.5, 0.3333, 0.2451], ["N", 0.6667, 0.6667, 0.2451], ["N", 0.8333, 1.0, 0.2451], ["N", 0.6667, 0.1667, 0.2451], ["N", 0.8333, 0.5, 0.2451], ["N", 0.0, 0.8333, 0.2451], ["N", 1.0, 0.3333, 0.2451], ["H", 0.3333, 1.0, 0.2677], ["H", 0.1667, 0.1667, 0.2677], ["H", 0.3333, 0.5, 0.2677], ["H", 0.5, 0.8333, 0.2677], ["H", 0.6667, 0.6667, 0.2677], ["H", 0.6667, 0.1667, 0.2677], ["H", 0.8333, 0.5, 0.2677], ["H", 0.0, 0.8333, 0.2677], ["H", 1.0, 0.3333, 0.2677], ["O", 0.7986, 0.1602, 0.6649], ["O", 0.2165, 0.5064, 0.7071], ["O", 0.1656, 0.0271, 0.699], ["O", 0.2199, 0.3397, 0.6655], ["O", 0.1288, 0.3047, 0.9578], ["O", 0.148, 0.4679, 0.8275], ["Zr", 0.6449, 0.9761, 0.6881], ["Zr", 0.1384, 0.1543, 0.9306], ["O", 0.2297, 0.6656, 0.7496], ["Zr", 0.0999, 0.1766, 0.6932], ["O", 0.9837, 0.3005, 0.7742], ["O", 0.8288, 0.6849, 0.9587], ["Zr", 0.0055, 0.8112, 0.9295], ["O", 0.0185, 0.7141, 0.7159], ["O", 0.8405, 0.315, 0.8978], ["O", 0.738, 0.6268, 0.7394], ["O", 0.5782, 0.7194, 0.8396], ["Zr", 0.5518, 0.8836, 0.9365], ["O", 0.7287, 0.9636, 0.8473], ["Zr", 0.8415, 0.1378, 0.8756], ["O", 0.9915, 0.0557, 0.6618], ["O", 0.4879, 0.9963, 0.665], ["O", 0.3725, 0.4102, 0.8403], ["Ta", 0.1237, 0.0632, 0.775], ["O", 0.5732, 0.7287, 0.903], ["Zr", 0.9764, 0.697, 0.8169], ["O", 0.5179, 0.9987, 0.9621], ["O", 0.6592, 0.8044, 0.9588], ["O", 0.6195, 0.8084, 0.6652], ["O", 0.132, 0.9877, 0.9054], ["Zr", 0.81, 0.4891, 0.7557], ["O", 0.9712, 0.1635, 0.9118], ["O", 0.4548, 0.1442, 0.7132], ["O", 0.9649, 0.4689, 0.7292], ["O", 0.6654, 0.9941, 0.8989], ["O", 0.6725, 0.9436, 0.7729], ["O", 0.3036, 0.2682, 0.9026], ["O", 0.4207, 0.4023, 0.715], ["O", 0.6531, 0.3496, 0.8554], ["O", 0.5166, 0.1363, 0.8065], ["Zr", 0.5346, 0.3345, 0.6888], ["Zr", 0.405, 0.5596, 0.6872], ["O", 0.5211, 0.9008, 0.7214], ["O", 0.6075, 0.2952, 0.9591], ["O", 0.1566, 0.8961, 0.7976], ["Zr", 0.6577, 0.6368, 0.9303], ["O", 0.4394, 0.1186, 0.9103], ["Ta", 0.5419, 0.8251, 0.8692], ["O", 0.7312, 0.1451, 0.7218], ["O", 0.1274, 0.5073, 0.9046], ["O", 0.9224, 0.0467, 0.7917], ["O", 0.0923, 0.1622, 0.7447], ["O", 0.3029, 0.1197, 0.7636], ["Zr", 0.8822, 0.7864, 0.7108], ["Zr", 0.7091, 0.2984, 0.8169], ["O", 0.18, 0.7726, 0.8431], ["O", 0.8397, 0.9562, 0.717], ["Zr", 0.4673, 0.7946, 0.7582], ["Zr", 0.1434, 0.5866, 0.8621], ["O", 0.3142, 0.1899, 0.959], ["Zr", 0.7821, 0.4618, 0.8849], ["O", 0.8269, 0.2004, 0.9615], ["O", 0.0175, 0.8926, 0.7519], ["O", 0.845, 0.7177, 0.6695], ["O", 0.2776, 0.8582, 0.7138], ["O", 0.1882, 0.829, 0.6621], ["O", 0.9898, 0.2622, 0.7128], ["Ta", 0.4752, 0.2781, 0.9316], ["O", 0.4562, 0.9386, 0.8564], ["Zr", 0.5147, 0.1672, 0.7579], ["O", 0.0061, 0.6457, 0.7754], ["Zr", 0.7319, 0.8571, 0.808], ["O", 0.7958, 0.5, 0.8032], ["O", 0.9981, 0.4993, 0.6669], ["O", 0.3893, 0.7685, 0.8044], ["O", 0.5546, 0.3693, 0.7661], ["O", 0.6888, 0.3389, 0.663], ["O", 0.8646, 0.7878, 0.8165], ["Zr", 0.2548, 0.2243, 0.8558], ["O", 0.1422, 0.7955, 0.959], ["O", 0.387, 0.9399, 0.7678], ["O", 0.175, 0.1869, 0.8104], ["O", 0.9402, 0.5569, 0.8545], ["O", 0.7262, 0.2797, 0.7711], ["Zr", 0.2034, 0.6698, 0.9343], ["O", 0.3528, 0.6611, 0.8605], ["Zr", 0.3844, 0.5782, 0.8186], ["Zr", 0.1358, 0.4501, 0.7476], ["O", 0.5195, 0.4902, 0.6628], ["O", 0.2976, 0.0646, 0.8513], ["O", 0.4914, 0.6583, 0.7261], ["O", 0.3828, 0.8224, 0.908], ["O", 0.3779, 0.1775, 0.6614], ["Zr", 0.8394, 0.325, 0.6952], ["O", 0.7025, 0.3785, 0.717], ["O", 0.0339, 0.5092, 0.9593], ["O", 0.8359, 0.6732, 0.9032], ["O", 0.3109, 0.4793, 0.7742], ["O", 0.5622, 0.6754, 0.7855], ["Zr", 0.3535, 0.933, 0.8153], ["O", 0.3642, 0.6977, 0.9597], ["O", 0.3155, 0.6599, 0.6641], ["O", 0.0182, 0.9794, 0.9574], ["O", 0.5112, 0.486, 0.9568], ["O", 0.6064, 0.4412, 0.9087], ["Ta", 0.3106, 0.9988, 0.686], ["Zr", 0.9686, 0.3262, 0.9349], ["Zr", 0.5136, 0.5181, 0.7535], ["O", 0.1264, 0.7521, 0.9025], ["Zr", 0.1503, 0.6502, 0.6936], ["O", 0.8468, 0.2398, 0.8347], ["Zr", 0.1611, 0.8154, 0.7533], ["Zr", 0.3002, 0.9476, 0.886], ["O", 0.044, 0.1882, 0.8577], ["Zr", 0.0266, 0.2529, 0.8147], ["Zr", 0.8612, 0.1025, 0.7475]]}, "definitions": "The barrier for holes is the channel's valence edge less the insulator's, and that for electrons is the insulator's conduction edge less the channel's. By our own rule, the glass's valence edge passes over one filled level for every 20 anions, which in oxides usually puts it 0.2 to 0.7 eV under the highest, and with nitrogen can put it further. Its conduction edge passes over up to as many empty levels that are spread over fewer than ten atoms.", "run_times": ["r²SCAN and HSE06 on the channel's crystal (4 atoms): 11 s on 16 vCPUs (Intel Xeon).", "melt, quench and vibrations of the glass with PET-MAD, 6 runs (107 atoms): 2,308 to 2,404 s each on 4 vCPUs (AMD EPYC).", "r²SCAN relaxation of the glass in the DFT code, 6 runs (107 atoms): 113 to 614 s each on 16 vCPUs (AMD EPYC, Intel Xeon).", "levels of the glass in the DFT code, once with HSE06 and twice with dielectric-dependent PBE0, 6 runs (107 atoms): 336 to 632 s each on 16 vCPUs (AMD EPYC, Intel Xeon).", "melt and quench of the insulator on the channel with PET-MAD, 10 runs (284 atoms): 1,248 to 1,558 s each on 16 vCPUs (AMD EPYC, Intel Xeon).", "r²SCAN relaxation of the stack in the DFT code, 10 runs (374 atoms): 373 to 942 s each on 16 vCPUs (AMD EPYC, Intel Xeon)."]}